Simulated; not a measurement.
{"formula": "Ag2CuF4", "space_group": "C2/m", "property": "refractive index and optical absorption", "method": {"name": "r²SCAN by independent particles, moved to HSE06's gap, without excitons, local fields, phonons or spin–orbit coupling", "program": "dft", "known_error": "We have no test on magnets, and in our tests on 54 other crystals with direct gaps over 1.2 eV, it missed the refractive index measured below the gap by 3% on average."}, "notes": ["The onsets share the error of HSE06's gap. In our tests on 44 magnetic insulators of 3d metals, HSE06 missed the measured gap, mostly an edge of absorption, by 0.7 eV on average, and was usually too wide.", "The remaining notes are on the crystal's structure and ground state.", "r²SCAN can choose the wrong magnetic order, or give one to a crystal that really has none."], "caution": "Some of these results are doubtful; see the notes after them.", "structure": {"cell": {"a": 9.902, "b": 4.821, "c": 3.774, "beta": 91.84}, "sites": [["Ag", "4i", 0.3369, 0, 0.5147], ["Cu", "2a", 0, 0, 0], ["F", "2b", 0, 0.5, 0], ["F", "2c", 0, 0, 0.5], ["F", "4i", 0.1888, 0, 0.0199]], "relaxed_in": "r²SCAN", "starting_structure": "a calculated one from the Alexandria database"}, "values": {"refractive_index_at_long_wavelengths": 1.86, "electronic_permittivity": 3.45, "refractive_index_at_589_nm": 1.93, "refractive_index_at_589_nm_by_polarisation": {"along b": 1.81, "at 4° from a": 1.96, "nearly perpendicular to the ab plane": 2.03}, "birefringence_at_long_wavelengths": 0.153, "birefringence_at_589_nm": 0.223, "abbe_number": null, "onset_of_direct_absorption_at_1_per_μm_eV": 2.94, "onset_above_band_gap_eV": 0.43, "onset_of_direct_absorption_at_10_per_μm_eV": 3.44, "direct_absorption_at_589_nm_per_μm": 0, "efficiency_of_an_ideal_solar_cell_0.5_μm_thick_by_direct_absorption_percent": 4.6}, "ground_state": {"method": "r²SCAN", "program": "dft", "energy_above_hull_meV_per_atom": 35, "magnetic_order": "antiferromagnetic"}, "notes_on_the_results": {"notes": ["Every transition is moved up by 1.35 eV, which makes the least direct gap 2.58 eV, as in HSE06. The band gap in HSE06 is 2.51 eV, and without phonons nothing is absorbed between the two.", "The transition across r²SCAN's least direct gap is forbidden or nearly so: its Kane energy 2|p|²/m is under 0.01 eV. The first transition at that point whose mean Kane energy is 1 eV or more lies 3.01 eV higher.", "Direct absorption that is under 1 per μm, but can still matter in a thick piece, begins at the least direct gap of 2.58 eV.", "Some polarisation reaches 1 per μm at 2.92 eV, and at 3.18 eV all of them do, a spread of 0.26 eV. The first polarisation lies along c and the last along b, 90° apart.", "Up to 10 eV, the mean ε₂, smoothed by 0.1 eV, has peaks of 2.3 at 3.6 eV, 1.7 at 4.4 eV and 2.3 at 7.7 eV.", "The mean index rises by 0.0774 from 656 to 486 nm, for an Abbe number of 12.0, which doesn't count, since the crystal absorbs at or near those wavelengths.", "Sunlight (AM1.5G) offers 6.0 mA/cm² above the band gap of 2.51 eV, of which a film 500 nm thick on a mirror, with no reflection at its front, absorbs 2.3 by direct transitions. With only the radiative loss of a perfect absorber with that gap, a film's efficiency would be 4.6%. That is as uncertain as the absorption near the edge.", "The shift exceeds the gap that it corrects, so the strength of the absorption near the edge is uncertain. Where that absorption is strong, the index is uncertain too, even at long wavelengths. In a magnet one shift for all transitions is crude, and those within an ion's own shell, which colour many such crystals, are missing.", "The remaining notes are on the crystal's structure and ground state.", "The crystal's relaxation began in space group I4/mmm with 7 atoms in the primitive cell, and didn't keep that symmetry.", "The crystal lies 35 meV per atom above another structure of this formula, one from our own calculations in space group P2_1/c.", "Against the structure on which the magnetic orders were first compared, the lowest one's relaxation strains the crystal by up to 28.2% and shifts atoms by up to 0.77 Å.", "Without a U, the gap in r²SCAN of a compound with moments on an open d shell can be several times too narrow."]}, "run_times": {"this_property": ["HSE06 single point with band energies (14 atoms, 50 k-points, bands at 6 k-points, spin-polarised): 27 s on 16 vCPUs (AMD EPYC).", "r²SCAN single point with independent-particle optics (14 atoms, 864 k-points, 126 bands, k·p interpolation between the k-points, spin-polarised): 2.1 min on 16 vCPUs (AMD EPYC).", "r²SCAN single point with independent-particle optics (14 atoms, 864 k-points, 1 k-point for the optics, 19 empty bands, spin-polarised): 56 s on 16 vCPUs (AMD EPYC).", "Together these used 55 vCPU-minutes."]}}